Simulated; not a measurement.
{"formula": "CsK2ZrCl8", "space_group": "P2/m", "property": "magnetic ground state among collinear orders", "method": {"name": "r²SCAN+rVV10", "program": "dft", "known_error": "On insulators without a U in our tests, it told rightly whether a magnet has a net moment or is an antiferromagnet in 124 of 135, missed measured ordered moments by 0.4 μB on average, and gave an order to 9 of 22 that really have none. Its competing phases and elements may have used any of our builds. Put on one zero, their energies agreed within 0.13 meV per atom in nine of ten, but about one magnetic run in fifty ended in another state."}, "notes": ["The moments are spins alone, and a site's is that within a sphere whose radius is about 0.4 of its atom's shortest bond.", "A label such as Cl2 counts that element's sites, in the structure's order."], "caution": "Some of these results are doubtful; see the notes after them.", "structure": {"cell": {"a": 5.619, "b": 6.9, "c": 9.134, "beta": 107.85}, "sites": [["Cs", "1a", 0, 0, 0], ["K", "2n", 0.3523, 0.5, 0.6903], ["Zr", "1c", 0, 0, 0.5], ["Cl", "2m", 0.3632, 0, 0.737], ["Cl", "2n", 0.2404, 0.5, 0.9995], ["Cl", "4o", 0.1819, 0.2547, 0.3779]], "relaxed_in": "r²SCAN+rVV10", "starting_structure": "a calculated one from the Alexandria database"}, "values": {"magnetic_order": "antiferromagnetic", "kind_of_order_is_decided_in_this_method": true, "net_moment_μB_per_formula_unit": 0.0, "site_moments_μB": {"Cl2": [0.17, -0.17]}, "list_of_orders": [{"order": "the ground state's order (spins opposed in all of the Cl2–Cl2 pairs at 2.87 Å)", "energy_meV_per_magnetic_atom": -15.6}, {"order": "parallel spins (0.1 μB on Cl)", "energy_meV_per_magnetic_atom": 0}, {"order": "no moments", "energy_meV_per_magnetic_atom": 7.2}]}, "ground_state": {"method": "r²SCAN+rVV10", "program": "dft", "energy_above_hull_meV_per_atom": 38}, "notes_on_the_results": {"notes": ["By their coarse meshes of k-points, the list's energies can be several meV off.", "The crystal's relaxation began in space group P-1 with 12 atoms in the primitive cell, and ended within 0.03 Å of the higher symmetry of space group P2/m.", "Spins are parallel out to 2.70 Å, and opposed in all of the Cl2–Cl2 pairs at 2.92 Å. The spins form (100) layers 2.6 to 2.8 Å apart, two up and two down.", "This is the lowest state found from six collinear starts. The list's distances and energies, per magnetic atom, are from rougher runs with fewer k-points, on the structure relaxed from parallel spins. With the two compared states relaxed and with the full k-points, this state lies 1.2 meV per magnetic atom below the state without moments. In the list, the states at 0 and +7.2 are metals. The atoms that count as magnetic here are 1/4 of the Cl.", "Where a spin is spread over several atoms, as here, the gap in r²SCAN+rVV10 was typically about half of HSE06's in our tests."]}}